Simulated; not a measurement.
{"material": "amorphous SiO₂/largely crystalline HfO₂ with an oxide layer of Al, at 3.6×10¹⁴ cations/cm²", "family": "thinner and thicker dipole layers between amorphous silica and largely crystalline hafnia", "design": {"dopant": "Al", "codopant": null, "share": 50, "cations": 4}, "added_cations_1e14_per_cm2": {"Al": 3.63}, "method": "Learned potentials made this structure. NEP89 quenched the two films, and PET-MAD relaxed them, and then, with every mass set to 25 u, melted the middle of the stack at 5000 K, held it at 3200 K for 4.5 ps, cooled it to 1400 K in 9 ps and then to 100 K, and relaxed it. r²SCAN at 500 eV (PAW, Γ point, dipole correction) then relaxed it for up to 12 steps, towards 0.12 eV/Å. Atoms tagged 0 stayed where the potentials put them, and those tagged 2 moved as one body. The undoped stacks' and crystalline oxides' values were calculated beforehand in the DFT code, with the same PAW files. A threshold shift is the vacuum step of a blank, which is the same stack with a layer of HfO₂, less this stack's. The blank's layer has as many cations as this one. What HSE06 adds to the blank is taken from a blank with eight. No cell was tested for whether bonds still join the silica to the hafnia.", "check_against_measurements": "At this dose the method failed its check. With La, Al and Y, mean shifts from the blank were 0.165 V off, where predicting no shift gives 0.166, though the three came out in the measured order. From the stack with no layer, which wasn't the check's zero, they were 0.05 V off. The measured values were interpolated or scaled from other doses, and the other elements and quantities are unchecked at this one. Measured with Al alone, in other stacks: +40 mV for each 10¹⁴/cm² (Suarez-Segovia et al., IEEE Electron Device Letters), and +0.12 V for 0.56 nm of its oxide (Zheng et al., IEEE Transactions on Electron Devices, 2022).", "limits": "There is no silicon channel, gate metal or fixed charge, and the layer was put at the interface by hand. The potentials have no explicit long-range electrostatics. PET-MAD's energies favour large dipoles more than r²SCAN's do, so it probably exaggerates differences between layers. The slab's free faces can set its gap. The melt's height is fixed by an assumed volume for each oxide, which the added thickness mostly repeats.", "note": "This is one small glass. Its step scatters from glass to glass by 0.6 to 1.2 V, depending on the layer, so only the mean of many is a prediction. A state's shares are as the DFT code divides it among the atoms, and another division would give other shares.", "zero_of_the_shifts": "The blank only adds HfO₂ to HfO₂, which should shift nothing, yet its vacuum step lies 0.21 ± 0.05 V from that of the stack with no layer, for an unknown cause. So the zero of these shifts is unsure by about that much, and those from the blank were mostly more negative than the measured ones.", "threshold_shift_of_all_cells_V": {"mean": 0.254, "standard_error": 0.081, "cells": 128, "mean_from_the_stack_with_no_layer": 0.468}, "r2SCAN": {"vacuum_step_hafnia_less_silica_eV": -1.972, "slab_gap_eV": 4.427, "highest_filled_state_shares": {"O": 0.95, "Si": 0.0, "Hf": 0.04, "Al": 0.0}, "lowest_empty_state_shares": {"O": 0.4, "Si": 0.0, "Hf": 0.59, "Al": 0.01}, "threshold_shift_V": 0.575, "largest_force_left_eV_per_angstrom": 0.083, "dopants": {"Al": {"effective_coordination_number": 3.95, "oxygen_bond_angstrom": 1.757, "share_of_its_oxygens_on_Si": 0.29, "share_of_its_oxygens_on_Hf": 0.64}}, "Si_O_Si_bridges": 44, "oxygens_on_one_Si": 8, "O_O_bonds": 0}, "structure_from_the_learned_potentials": {"cell_angstrom": [10.5, 10.5, 28.0], "elements": "O Si Si Si O O O Si O O O Si Si O Si O Si Si Si O Si O O Si O O O Si Si O O O O O Si O O Si O O Si O O O O Si O O Si O O O O Si O Si O O O Si Si O O Si O O O O O O O O O O O O O O O Hf O O O Hf O O O Hf O O Hf O Hf O O O O Hf O O O Hf O O Hf O O Hf Hf Hf O O O Hf O Hf O O O O O Hf Hf Hf Hf O O O Hf Hf O O Hf O O O Hf Hf Hf O Hf O O O O O O Al Al O O O Al Al", "tags": "0011110000011011100100011010011000111010011111001101010011111000110111101221211111121212122121112112222112212112212122121212211112221222112122211111111111", "positions_angstrom": [[3.377, 3.662, 6.152], [4.443, 4.417, 7.136], [7.382, 6.884, 9.15], [2.225, 1.09, 14.088], [7.178, 6.816, 10.765], [10.073, 5.965, 11.421], [4.053, 10.207, 8.601], [3.452, 9.07, 7.598], [10.32, 10.194, 5.966], [0.429, 7.787, 7.249], [9.6, 4.135, 7.464], [3.167, 8.218, 11.981], [3.916, 0.01, 10.197], [0.727, 4.237, 5.508], [2.672, 3.644, 12.87], [3.124, 1.43, 10.409], [0.31, 7.398, 11.413], [1.226, 7.245, 8.598], [0.24, 4.218, 8.582], [10.38, 3.92, 16.15], [5.361, 7.169, 7.081], [0.87, 9.965, 8.421], [9.397, 2.346, 5.475], [8.698, 9.043, 10.512], [0.564, 1.199, 10.4], [4.699, 8.564, 6.694], [7.549, 1.504, 11.398], [9.644, 3.925, 5.877], [10.428, 0.563, 9.096], [1.719, 7.457, 12.234], [9.114, 10.376, 9.711], [4.219, 6.012, 7.013], [7.773, 5.666, 8.108], [6.551, 6.678, 6.089], [1.801, 1.454, 11.34], [3.606, 4.058, 11.62], [10.36, 3.776, 10.067], [0.819, 9.331, 6.921], [2.542, 10.396, 15.178], [2.749, 7.837, 8.436], [1.814, 3.294, 6.355], [8.532, 8.024, 9.217], [2.033, 0.455, 12.625], [8.487, 8.475, 18.226], [1.512, 2.856, 12.084], [5.749, 6.536, 11.482], [6.019, 4.172, 6.744], [0.948, 5.666, 8.694], [6.648, 0.224, 11.866], [5.251, 0.129, 11.055], [9.992, 1.498, 7.842], [9.702, 8.537, 11.718], [1.41, 1.772, 5.945], [4.547, 3.989, 10.249], [2.364, 9.515, 6.47], [7.235, 5.285, 6.599], [3.681, 8.619, 13.459], [3.347, 2.398, 13.939], [0.71, 7.86, 9.944], [9.518, 4.44, 11.297], [6.958, 3.013, 11.37], [4.112, 3.984, 8.661], [5.928, 7.349, 8.608], [10.37, 1.303, 6.261], [5.63, 2.816, 10.455], [9.545, 3.892, 12.803], [1.483, 3.366, 7.953], [7.388, 9.385, 11.381], [2.962, 9.384, 10.873], [7.998, 4.115, 10.763], [5.389, 5.306, 10.507], [8.346, 4.826, 5.482], [7.219, 6.599, 16.828], [3.299, 5.236, 20.708], [10.298, 10.485, 20.704], [8.378, 3.5, 17.867], [6.797, 7.763, 20.517], [4.388, 7.389, 11.337], [6.123, 6.534, 13.052], [3.576, 8.554, 15.388], [3.103, 9.123, 17.539], [2.94, 4.225, 16.672], [1.721, 6.868, 18.831], [10.299, 3.762, 22.093], [0.302, 9.347, 17.536], [8.547, 2.468, 22.464], [8.342, 10.314, 15.589], [1.548, 1.098, 20.987], [3.144, 1.735, 16.812], [5.047, 7.72, 22.473], [3.299, 3.76, 22.09], [2.523, 7.005, 15.725], [5.05, 1.098, 20.987], [4.902, 7.175, 18.702], [1.33, 3.827, 18.636], [6.706, 10.218, 17.736], [3.297, 2.509, 20.504], [8.879, 10.254, 17.422], [4.857, 1.265, 18.959], [1.552, 4.908, 22.524], [3.298, 10.482, 20.701], [8.548, 6.354, 21.004], [1.547, 2.468, 22.458], [10.375, 1.348, 16.926], [1.578, 5.257, 15.759], [8.548, 10.165, 22.521], [10.299, 5.238, 20.712], [6.463, 8.181, 17.884], [10.297, 9.018, 22.1], [1.834, 0.186, 17.214], [5.431, 8.057, 15.937], [5.048, 2.467, 22.459], [10.291, 2.513, 20.506], [8.745, 5.234, 16.924], [5.049, 4.907, 22.523], [10.338, 7.483, 18.344], [10.289, 7.765, 20.518], [8.546, 7.722, 22.479], [8.566, 1.21, 18.844], [6.797, 2.511, 20.504], [5.111, 3.429, 17.747], [8.548, 1.101, 20.99], [6.501, 1.866, 18.15], [5.05, 6.35, 21.001], [6.8, 3.76, 22.092], [8.962, 6.062, 18.801], [6.158, 1.825, 16.011], [8.487, 2.299, 14.724], [4.531, 3.108, 15.811], [3.298, 9.016, 22.096], [6.8, 5.236, 20.709], [1.549, 10.163, 22.518], [10.207, 2.758, 18.438], [5.047, 10.163, 22.519], [1.546, 7.722, 22.471], [8.55, 4.909, 22.525], [6.259, 6.292, 14.978], [3.125, 2.92, 18.448], [6.798, 9.016, 22.099], [5.048, 4.836, 15.095], [1.548, 6.351, 21.001], [6.799, 10.483, 20.704], [3.296, 7.761, 20.516], [10.431, 6.401, 16.619], [6.672, 3.465, 12.908], [1.625, 1.268, 18.878], [7.937, 5.079, 14.967], [3.242, 7.765, 18.708], [10.081, 2.326, 15.433], [2.108, 4.731, 13.898], [6.441, 0.351, 13.459], [0.902, 1.785, 14.56], [7.269, 0.96, 14.845], [8.133, 3.77, 13.798]]}, "structure_after_r2SCAN": {"cell_angstrom": [10.5, 10.5, 28.0], "elements": "O Si Si Si O O O Si O O O Si Si O Si O Si Si Si O Si O O Si O O O Si Si O O O O O Si O O Si O O Si O O O O Si O O Si O O O O Si O Si O O O Si Si O O Si O O O O O O O O O O O O O O O Hf O O O Hf O O O Hf O O Hf O Hf O O O O Hf O O O Hf O O Hf O O Hf Hf Hf O O O Hf O Hf O O O O O Hf Hf Hf Hf O O O Hf Hf O O Hf O O O Hf Hf Hf O Hf O O O O O O Al Al O O O Al Al", "tags": "0011110000011011100100011010011000111010011111001101010011111000110111101221211111121212122121112112222112212112212122121212211112221222112122211111111111", "positions_angstrom": [[3.377, 3.662, 6.152], [4.443, 4.417, 7.136], [7.376, 6.875, 9.151], [2.13, 1.049, 14.062], [7.159, 6.789, 10.767], [10.044, 5.948, 11.402], [4.053, 10.207, 8.601], [3.452, 9.07, 7.598], [10.32, 10.194, 5.966], [0.429, 7.787, 7.249], [9.6, 4.135, 7.464], [3.14, 8.185, 11.952], [3.891, -0.004, 10.189], [0.727, 4.237, 5.508], [2.64, 3.618, 12.858], [3.108, 1.417, 10.412], [0.285, 7.376, 11.393], [1.226, 7.245, 8.598], [0.24, 4.218, 8.582], [10.26, 3.843, 16.132], [5.361, 7.169, 7.081], [0.87, 9.965, 8.421], [9.397, 2.346, 5.475], [8.69, 9.037, 10.515], [0.545, 1.224, 10.387], [4.699, 8.564, 6.694], [7.531, 1.478, 11.38], [9.644, 3.925, 5.877], [10.428, 0.563, 9.096], [1.703, 7.409, 12.197], [9.123, 10.365, 9.723], [4.219, 6.012, 7.013], [7.773, 5.666, 8.108], [6.551, 6.678, 6.089], [1.777, 1.448, 11.325], [3.592, 4.025, 11.622], [10.362, 3.771, 10.066], [0.819, 9.331, 6.921], [2.418, 10.337, 15.141], [2.749, 7.837, 8.436], [1.814, 3.294, 6.355], [8.521, 8.014, 9.229], [1.962, 0.427, 12.596], [8.338, 8.378, 18.142], [1.479, 2.849, 12.066], [5.721, 6.51, 11.462], [6.019, 4.172, 6.744], [0.948, 5.666, 8.694], [6.618, 0.205, 11.839], [5.237, 0.1, 11.02], [9.992, 1.498, 7.842], [9.682, 8.511, 11.726], [1.41, 1.772, 5.945], [4.53, 3.963, 10.242], [2.364, 9.515, 6.47], [7.235, 5.285, 6.599], [3.623, 8.578, 13.445], [3.267, 2.344, 13.929], [0.68, 7.863, 9.932], [9.491, 4.42, 11.277], [6.936, 2.984, 11.319], [4.112, 3.984, 8.661], [5.928, 7.349, 8.608], [10.37, 1.303, 6.261], [5.606, 2.782, 10.419], [9.488, 3.886, 12.791], [1.483, 3.366, 7.953], [7.375, 9.369, 11.381], [2.939, 9.371, 10.867], [7.986, 4.076, 10.714], [5.374, 5.275, 10.502], [8.346, 4.826, 5.482], [7.029, 6.465, 16.84], [3.133, 5.155, 20.656], [10.132, 10.404, 20.653], [8.225, 3.41, 17.812], [6.631, 7.683, 20.466], [4.363, 7.368, 11.303], [6.05, 6.501, 13.039], [3.446, 8.497, 15.367], [2.954, 9.06, 17.513], [2.812, 4.183, 16.647], [1.569, 6.787, 18.782], [10.133, 3.681, 22.042], [0.156, 9.281, 17.516], [8.381, 2.388, 22.413], [8.223, 10.279, 15.543], [1.382, 1.018, 20.936], [2.993, 1.683, 16.767], [4.881, 7.64, 22.421], [3.133, 3.68, 22.039], [2.379, 6.954, 15.69], [4.884, 1.017, 20.936], [4.737, 7.089, 18.663], [1.172, 3.753, 18.597], [6.57, 10.135, 17.692], [3.131, 2.429, 20.452], [8.732, 10.176, 17.374], [4.696, 1.181, 18.908], [1.386, 4.828, 22.473], [3.132, 10.402, 20.65], [8.382, 6.273, 20.953], [1.381, 2.387, 22.406], [10.233, 1.269, 16.864], [1.446, 5.199, 15.731], [8.382, 10.084, 22.47], [10.133, 5.157, 20.66], [6.312, 8.087, 17.841], [10.131, 8.937, 22.048], [1.688, 0.121, 17.161], [5.295, 7.978, 15.903], [4.882, 2.386, 22.408], [10.125, 2.433, 20.455], [8.597, 5.157, 16.891], [4.883, 4.827, 22.471], [10.191, 7.412, 18.281], [10.123, 7.684, 20.467], [8.38, 7.641, 22.428], [8.423, 1.124, 18.8], [6.631, 2.431, 20.453], [4.968, 3.349, 17.728], [8.382, 1.021, 20.938], [6.348, 1.773, 18.112], [4.884, 6.269, 20.949], [6.634, 3.68, 22.041], [8.82, 5.981, 18.758], [6.035, 1.77, 15.976], [8.38, 2.271, 14.678], [4.402, 3.048, 15.796], [3.132, 8.936, 22.045], [6.634, 5.156, 20.658], [1.383, 10.083, 22.467], [10.061, 2.675, 18.385], [4.881, 10.083, 22.468], [1.38, 7.641, 22.42], [8.384, 4.829, 22.474], [6.133, 6.216, 14.953], [2.97, 2.859, 18.407], [6.632, 8.935, 22.047], [4.924, 4.759, 15.045], [1.382, 6.27, 20.95], [6.633, 10.403, 20.653], [3.13, 7.681, 20.464], [10.273, 6.337, 16.568], [6.62, 3.456, 12.84], [1.471, 1.194, 18.827], [7.828, 5.042, 14.93], [3.085, 7.684, 18.657], [9.971, 2.263, 15.387], [2.049, 4.688, 13.892], [6.355, 0.332, 13.422], [0.808, 1.748, 14.524], [7.163, 0.943, 14.812], [8.056, 3.751, 13.754]]}, "run_times": ["melt and quench of 2 cells with the learned potential PET-MAD, 64 runs (154 atoms): 1,910 to 7,190 s each on 4 vCPUs (AMD EPYC, Intel Xeon).", "r²SCAN relaxation, 128 runs (154 atoms): 103 to 840 s each on 16 vCPUs (AMD EPYC, Intel Xeon).", "HSE06 single point, 4 runs (154 atoms): 361 to 595 s each on 16 vCPUs (AMD EPYC)."]}